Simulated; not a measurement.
{"formula": "NiPt", "space_group": "C2/m", "property": "plasma frequency and Fermi velocity", "method": {"name": "r²SCAN", "program": "The DFT code and BoltzTraP2 26.3.1", "known_error": "In our tests on 28 metals, its plasma frequencies missed the measured ones by 13% in the median and were mostly too high, most of all in the magnets Fe and FeSn, at 1.7 and 2.6 times the measured."}, "notes": ["BoltzTraP2 interpolated the bands from 3007 irreducible k-points. The sums over the Fermi surface are at 300 K, without spin–orbit coupling. The plasma frequency is Drude's, unscreened. All electrons are taken to have one mean free path λ, which isn't calculated. Correlations that make electrons heavier are left out.", "These are the figures of the magnetic order that is given, and can change much with that order.", "The remaining notes are on the crystal's structure and ground state.", "r²SCAN can give a metal moments that are too large, or that the real one lacks, and can choose the wrong order."], "caution": "The crystal's structure or ground state is in some doubt; see the notes after the results.", "structure": {"cell": {"a": 8.835, "b": 2.71, "c": 4.486, "beta": 101.94}, "sites": [["Ni", "4i", 0.1308, 0, 0.3702], ["Pt", "4i", 0.3803, 0, 0.146]], "relaxed_in": "r²SCAN", "starting_structure": "a calculated one from the Alexandria database"}, "values": {"plasma_frequency_eV": 6.05, "rms_fermi_velocity_1e5_m_per_s": 4.39, "resistivity_times_mean_free_path_1e-16_ohm_m2": 7.34, "lowest_plasma_frequency_eV": 5.44, "highest_plasma_frequency_eV": 6.81, "resistivity_times_mean_free_path_along_best_axis_1e-16_ohm_m2": 6.04, "resistivity_times_mean_free_path_along_worst_axis_1e-16_ohm_m2": 8.7, "spin_polarisation_of_current_percent": 22}, "ground_state": {"method": "r²SCAN", "program": "dft", "energy_above_hull_meV_per_atom": 35, "magnetic_order": "ferromagnetic"}, "notes_on_the_results": {"notes": ["The plasma frequency is 6.81 eV along b, 5.81 at 6° from the normal to the ab plane and 5.44 at 6° from a, with a root mean square of 6.05.", "The resistivity times λ is 6.04 × 10⁻¹⁶ Ω m² along b, 7.80 at 19° from the normal to the ab plane and 8.70 at 19° from a, with a harmonic mean of 7.34.", "The mean plasma frequency is 4.72 eV for the majority spin and 3.78 eV for the minority spin, which add in squares. In these sums the two spins have 0.15 and 0.81 states per eV and atom, with root-mean-square velocities of 8.72 and 2.98 × 10⁵ m/s. With one relaxation time, the current's spin polarisation is 22%, in favour of the majority spin.", "The remaining notes are on the crystal's structure and ground state.", "The crystal's relaxation began in space group Imma with 4 atoms in the primitive cell, and didn't keep that symmetry.", "The crystal lies 35 meV per atom above another structure of this formula, one from the Materials Project in space group P4/mmm."]}, "run_times": {"this_property": ["r²SCAN single point with band energies, 9 runs (4 atoms, 4,320 k-points, spin-polarised): from 16 s (bands at 751 k-points) to 49 s (bands at 752 k-points) on 16 vCPUs, summing to 3.8 min.", "BoltzTraP2, band interpolation and Boltzmann transport, 3 runs (4 atoms, 14 bands): from 28 s (457 irreducible k-points) to 72 s (3,007 irreducible k-points) on 4 vCPUs (Intel Xeon), summing to 2.2 min.", "Together these used 70 vCPU-minutes."]}}